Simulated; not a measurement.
{"formula": "TlFe2I8", "space_group": "C2/m", "property": "Bader charges", "method": {"name": "r²SCAN+U+rVV10 (U = 2.5 eV on Fe), with Bader's analysis of the density", "program": "our DFT code", "known_error": "In our tests on over 100 crystals, our DFT code's and VASP's mean charges of an element differed by 0.01 e in the median, and by about 0.3 e at most, in perchlorates, where our DFT code's match a calculation with all the electrons."}, "notes": ["A Bader charge is not an oxidation state: in a salt it's usually smaller, and in an alloy it also counts how the atoms share the space.", "Our own script averages the atoms' charges, and gives any maximum of the density on a bond between two like atoms of a non-metal or metalloid to those atoms.", "The values leave out spin–orbit coupling.", "The remaining notes are on the crystal's structure and ground state.", "In our tests on five chlorides and bromides, the gap in r²SCAN with a U was up to 1.5 eV too narrow.", "r²SCAN+U+rVV10 can choose the wrong magnetic order, or give one to a crystal that really has none."], "caution": "The crystal's structure or ground state is in some doubt; see the notes after the results.", "structure": {"cell": {"a": 14.787, "b": 8.554, "c": 7.092, "beta": 95.89}, "sites": [["Tl", "2a", 0, 0, 0], ["Fe", "4i", 0.1829, 0, 0.6296], ["I", "4i", 0.1824, 0, 0.2674], ["I", "4i", 0.3477, 0, 0.7601], ["I", "8j", 0.0958, 0.2384, 0.7418]], "relaxed_in": "r²SCAN+U+rVV10 (U = 2.5 eV on Fe)", "starting_structure": "a calculated one from the Alexandria database"}, "values": {"mean_charges_e": {"Tl": 0.7, "Fe": 1.13, "I": -0.37}, "mean_basin_volumes_Å3": {"Tl": 26.3, "Fe": 14.1, "I": 48.7}}, "ground_state": {"method": "r²SCAN+U+rVV10", "program": "our DFT code", "energy_above_hull_meV_per_atom": 107, "magnetic_order": "antiferromagnetic"}, "notes_on_the_results": {"notes": ["The remaining notes are on the crystal's structure and ground state.", "The ground state's band edges weren't searched for again with spin–orbit coupling, so its gap with that may be too wide."]}, "run_times": {"this_property": ["Our DFT code, r²SCAN+U+rVV10 single point with Bader charges (22 atoms, 108 k-points, spin-polarised): 5.9 min on 16 vCPUs (Intel Xeon)."]}}